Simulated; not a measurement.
{"formula": "Mg2Ta2FeCoIr2", "space_group": "P-4m2", "property": "orbital make-up of the electronic states", "method": {"name": "r²SCAN, with Löwdin's projections of the states", "program": "our DFT code", "known_error": "In our tests on 61 crystals, our DFT code and VASP agreed within 0.05 eV on a centre and 1 point on a share nine times in ten, but another choice of orbitals often changes a share by 10 to 60% of itself, and typically moves a centre by 0.1 eV, or by 0.3 for an early metal's d and 0.7 for a metal's p."}, "notes": ["Our DFT code projects the states on free atoms' orbitals, made orthogonal by Löwdin's method, and our own script averages over energy, so counts and shares are approximate.", "A shell's centre is the mean energy of the middle 80% of its filled states, over all its element's atoms, and its marks are the means around their 10% and 90% points. Its count includes its share of the bonds, so a formally empty shell has one too.", "Energies are from the Fermi level, and states are counted down to −12 eV, or −17 for Ta 5d. A shell may have gaps between its marks, so its centre is a mean and needn't be a level. Weight in a distant band can pull a mark far out, and the centre too.", "Densities of states are of both spins, and are converged to about 5%, except beside narrow peaks and in dips. Those at the Fermi level are averaged over about 0.1 eV, so beside a steep edge they take in its tail.", "The rest of the states lies in shells that aren't named, such as most elements' outer s, or in no orbital, as between the atoms. Most metals' empty p shells aren't projected on, so their neighbours' counts and shares take in part of that weight.", "These states are calculated without spin–orbit coupling, which would split Ir 5d and Ta 5d.", "The remaining notes are on the crystal's structure and ground state.", "r²SCAN puts the magnetic metals Cr, Fe and Co too low in energy beside many of their compounds, so one that has been made can seem unstable, most of all where that element is among its competing phases.", "r²SCAN can give a metal moments that are too large, or that the real one lacks, and can choose the wrong order."], "values": {"filled_shells": {"Ta 5d": {"electrons_per_atom": 4.1, "centre_eV": -2.99, "lower_mark_eV": -5.1, "upper_mark_eV": -0.8}, "Fe 3d": {"electrons_per_atom": 7.0, "centre_eV": -1.65, "lower_mark_eV": -3.7, "upper_mark_eV": -0.3}, "Co 3d": {"electrons_per_atom": 7.9, "centre_eV": -2.1, "lower_mark_eV": -3.9, "upper_mark_eV": -0.9}, "Ir 5d": {"electrons_per_atom": 8.1, "centre_eV": -3.47, "lower_mark_eV": -4.9, "upper_mark_eV": -1.6}}, "states_at_the_fermi_level_per_eV_per_atom": 0.4, "mean_states_per_eV_per_atom_in_ranges_from_the_fermi_level": {"−1.5 to 0 eV": 0.92, "−0.3 to 0 eV": 0.61, "0 to 0.3 eV": 0.29, "0 to 1.5 eV": 0.37}, "shares_at_the_fermi_level_percent": {"Fe 3d": 36, "Ta 5d": 20, "Ir 5d": 16, "Co 3d": 5, "the rest": 23}, "states_at_the_fermi_level_per_eV_per_atom_of_its_element": {"Ta 5d": 0.31, "Fe 3d": 1.16, "Co 3d": 0.16, "Ir 5d": 0.25}}, "structure": {"cell": {"a": 4.369, "c": 6.175}, "sites": [["Mg", "2g", 0, 0.5, 0.2521], ["Ta", "2g", 0, 0.5, 0.7529], ["Fe", "1a", 0, 0, 0], ["Co", "1c", 0.5, 0.5, 0.5], ["Ir", "1b", 0.5, 0.5, 0], ["Ir", "1d", 0, 0, 0.5]], "relaxed_in": "r²SCAN", "starting_structure": "a calculated one from the Open Quantum Materials Database"}, "ground_state": {"method": "r²SCAN", "program": "our DFT code", "energy_above_hull_meV_per_atom": 63, "magnetic_order": "ferrimagnetic", "kind_of_order_is_decided_in_this_method": false}, "notes_on_the_results": {"notes": ["Within 1.5 eV of the Fermi level the density of states, per eV and atom and averaged over about 0.1 eV, is highest (1.34) at −1.30 eV. Within 1.5 eV of the Fermi level it is lowest (0.20) at +1.20 eV."]}, "run_times": {"this_property": ["Our DFT code, r²SCAN single point with density of states, 2 runs (8 atoms, 2,475-point k-mesh for the density of states, spin-polarised): 68 s (384 k-points) and 2.0 min (1,296 k-points) on 16 vCPUs (AMD EPYC)."]}}